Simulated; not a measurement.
{"formula": "LiTmSiO4", "space_group": "Pnma", "property": "band gap under pressure", "method": {"name": "r²SCAN, from cells of slightly less and more volume with the shape and atoms relaxed, at 0 K", "program": "our DFT code", "known_error": "In our tests of r²SCAN on nine mostly stiff crystals without moments, the gap's dE/d ln V was on average 1.0 eV from the measured one and its dE/dP 7 meV per GPa, though a soft crystal's error per GPa can be many times that; none of those tests used our PAW files with 4f in the core."}, "notes": ["With 4f held in the core, the band edges are those of the other electrons, and the real crystal may have a 4f level between them.", "The remaining notes are on the crystal's structure and ground state.", "A real form can lie above another if it is made at high pressure or temperature. DFT can also misrank two forms, as r²SCAN puts rutile above anatase, and hcp Co above bcc.", "Tm is calculated as trivalent, with its 4f electrons held in the core, so their moment and levels are left out. Its PAW file is pslibrary's, regenerated with an added f projector that was set by agreement with VASP.", "Tm's empty 4f level may really lie below the conduction band, and narrow the gap.", "The gap in r²SCAN is usually too narrow, unless a real 4f level lies inside it."], "values": {"gap_slope_with_pressure_meV_per_GPa": 59.7, "gap_slope_with_log_volume_eV": -5.81, "least_direct_gap_slope_with_log_volume_eV": -4.49, "hydrostatic_bulk_modulus_GPa": 97.5}, "structure": {"cell": {"a": 10.71, "b": 6.21, "c": 4.88}, "sites": [["Li", "4a", 0, 0, 0], ["Tm", "4c", 0.2232, 0.25, 0.4761], ["Si", "4c", 0.413, 0.25, 0.9138], ["O", "4c", 0.052, 0.25, 0.7166], ["O", "4c", 0.4037, 0.25, 0.2423], ["O", "8d", 0.1621, 0.5455, 0.2706]], "relaxed_in": "r²SCAN", "starting_structure": "a calculated one from the Materials Project"}, "ground_state": {"method": "r²SCAN", "program": "our DFT code", "energy_above_hull_meV_per_atom": 9, "band_gap_eV": 5.6, "magnetic_order_without_4f_moments": "none"}, "notes_on_the_results": {"notes": ["With 2% less and more volume (steps of 0.02 in ln V), and the shape and atoms relaxed, the pressure changes by +2.01 and −1.89 GPa, which is a bulk modulus of 97.5 GPa. Each 1% of volume changes a by 0.41%, b by 0.22% and c by 0.36%.", "The r²SCAN gap changes by +118 meV when squeezed and by −115 meV when stretched, so dE/d ln V is −5.81 eV and dE/dP is 59.7 meV per GPa.", "The least direct gap changes by +90 meV when squeezed and by −90 meV when stretched, so its dE/d ln V is −4.49 eV and its dE/dP is 46.1 meV per GPa.", "The remaining notes are on the crystal's structure and ground state.", "The crystal lies 9 meV per atom above another structure of this formula, one built by analogy with a form of LiYSiO₄, in space group P2_1/c."]}, "run_times": {"this_property": ["Our DFT code, r²SCAN relaxation in a fixed cell, 6 runs (28 atoms, 120 k-points): from 17 s (2 steps) to 30 s (5 steps) on 16 vCPUs (AMD EPYC), summing to 2.2 min.", "Our DFT code, r²SCAN single point with band energies, 3 runs (28 atoms, 36 k-points, bands at 40 k-points): 10 to 12 s each on 16 vCPUs (AMD EPYC), summing to 33 s.", "Together these used 45 vCPU-minutes."]}}